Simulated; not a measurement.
{"material": "amorphous SiO₂/largely crystalline HfO₂ with an oxide layer of 75% Ce and 25% Nb", "family": "dipole layers between amorphous silica and largely crystalline hafnia", "design": {"dopant": "Nb", "codopant": "Ce", "share": 75}, "added_cations_1e14_per_cm2": {"Ce": 5.44, "Nb": 1.81}, "method": "Learned potentials made this structure. NEP89 quenched the two films, and PET-MAD relaxed them, and then, with every mass set to 25 u, melted the middle of the stack at 5000 K, held it at 3200 K for 4.5 ps, cooled it to 1400 K in 9 ps and then to 100 K, and relaxed it. r²SCAN at 500 eV (PAW, Γ point, dipole correction) then relaxed it for up to 12 steps, towards 0.12 eV/Å. Atoms tagged 0 stayed where the potentials put them, and those tagged 2 moved as one body. The undoped stacks' and crystalline oxides' values were calculated beforehand in the DFT code, with the same PAW files. A threshold shift is the vacuum step of a blank, which is the same stack with a layer of HfO₂, less this stack's.", "check_against_measurements": "This method missed its check: for six elements, differences between mean shifts were 0.32 V off, where 0.25 was allowed and predicting no change gives 0.44. That supports a large change's direction, and not its size. The other quantities are unchecked. No measured shift was compared for Ce. No measured shift was compared for Nb.", "limits": "There is no silicon channel, gate metal or fixed charge, and the layer was put at the interface by hand. The potentials have no explicit long-range electrostatics. PET-MAD's energies favour large dipoles more than r²SCAN's do, so it probably exaggerates differences between layers. The slab's free faces can set its gap. The melt's height is fixed by an assumed volume for each oxide, which the added thickness mostly repeats.", "note": "This is one small glass. Its step scatters from glass to glass by 0.6 to 1.2 V, depending on the layer, so only the mean of many is a prediction. A state's shares are as the DFT code divides it among the atoms, and another division would give other shares.", "zero_of_the_shifts": "The blank only adds HfO₂ to HfO₂, which should shift nothing, yet its vacuum step lies 0.26 ± 0.05 V from that of the stack with no layer, for an unknown cause. So the zero of these shifts is unsure by about that much, and those from the blank were mostly more negative than the measured ones.", "threshold_shift_of_all_cells_V": {"mean": -0.548, "standard_error": 0.058, "cells": 121, "mean_from_the_stack_with_no_layer": -0.285}, "r2SCAN": {"vacuum_step_hafnia_less_silica_eV": -1.04, "slab_gap_eV": 1.453, "highest_filled_state_shares": {"O": 0.86, "Si": 0.01, "Hf": 0.02, "Ce": 0.12, "Nb": 0.0}, "lowest_empty_state_shares": {"O": 0.03, "Si": 0.0, "Hf": 0.0, "Ce": 0.97, "Nb": 0.0}, "threshold_shift_V": -0.311, "largest_force_left_eV_per_angstrom": 0.091, "dopants": {"Ce": {"effective_coordination_number": 5.66, "oxygen_bond_angstrom": 2.248, "share_of_its_oxygens_on_Si": 0.42, "share_of_its_oxygens_on_Hf": 0.55}, "Nb": {"effective_coordination_number": 4.44, "oxygen_bond_angstrom": 1.908, "share_of_its_oxygens_on_Si": 0.3, "share_of_its_oxygens_on_Hf": 0.6}}, "Si_O_Si_bridges": 40, "oxygens_on_one_Si": 15, "O_O_bonds": 0}, "structure_from_the_learned_potentials": {"cell_angstrom": [10.5, 10.5, 30.0], "elements": "O O O O Si O O Si O Si O Si O O O O O Si Si O O Si Si Si O Si O O O Si O O O Si Si O O O Si O Si O O Si O Si O O Si O O O O O Si O O O O O O Si O Si Si O O O Si O O Si O O Hf O O O O O Hf O Hf Hf O O O Hf Hf O Hf Hf O O Hf Hf O O O O O O O O O Hf O O Hf Hf O O O O O O O Hf O O O Hf Hf Hf O Hf Hf O O O Hf O O O Hf O O O Hf O Hf O Hf O O O Ce Nb O O O O Ce O O Ce Ce O O O O O O O Nb Ce Ce O O", "tags": "1110101011001110101010100111111101010000011100000000000110011100111100011122121222121121222221111111221212212122121121211121112222122112211121221111111111111111111111111", "positions_angstrom": [[2.124, 6.29, 12.344], [7.488, 7.751, 12.97], [2.303, 9.083, 18.742], [5.884, 2.443, 5.757], [0.778, 3.21, 11.348], [0.564, 1.267, 5.672], [0.322, 4.648, 10.658], [8.22, 1.629, 8.557], [7.777, 7.868, 10.217], [3.58, 3.272, 10.639], [4.979, 0.571, 7.523], [3.121, 4.092, 7.94], [8.294, 1.622, 14.029], [0.681, 9.748, 9.956], [1.103, 8.592, 12.26], [8.508, 2.124, 5.518], [9.214, 9.44, 11.699], [9.2, 8.319, 6.135], [1.601, 8.633, 9.206], [8.0, 7.351, 5.529], [5.418, 0.494, 10.231], [5.835, 0.018, 8.776], [8.405, 8.046, 11.734], [1.862, 1.843, 9.035], [3.276, 1.653, 5.889], [4.417, 8.054, 9.166], [8.332, 2.003, 10.105], [3.443, 4.519, 9.554], [9.809, 6.809, 11.626], [5.583, 4.576, 14.094], [9.117, 5.97, 9.16], [1.331, 7.225, 10.01], [7.012, 6.582, 7.806], [0.993, 7.15, 11.589], [3.934, 6.487, 6.427], [3.156, 9.028, 9.453], [9.583, 1.3, 7.754], [5.411, 6.386, 5.733], [4.66, 1.943, 6.707], [0.157, 7.94, 5.485], [6.974, 6.236, 6.204], [0.682, 0.626, 12.383], [3.238, 1.875, 9.854], [9.42, 5.431, 10.616], [1.915, 0.639, 7.943], [9.534, 1.0, 6.151], [1.792, 3.168, 8.072], [2.84, 7.321, 5.568], [8.152, 7.243, 8.766], [7.395, 0.229, 8.369], [2.162, 9.77, 5.682], [4.149, 7.168, 7.869], [7.429, 4.682, 5.886], [3.195, 5.057, 6.652], [1.643, 8.293, 6.065], [3.869, 0.783, 12.552], [4.624, 7.225, 10.547], [9.048, 9.944, 5.884], [7.467, 2.858, 7.799], [7.103, 9.995, 15.004], [5.011, 2.841, 11.324], [6.908, 0.816, 14.071], [4.41, 3.12, 7.796], [1.981, 0.748, 6.298], [5.094, 1.18, 11.644], [0.705, 2.103, 10.134], [5.705, 8.912, 8.79], [2.372, 3.421, 11.747], [7.337, 3.072, 6.191], [9.196, 7.953, 7.738], [1.437, 8.235, 7.662], [0.3, 9.845, 11.568], [6.509, 0.868, 12.461], [0.523, 8.65, 20.771], [2.247, 0.623, 24.087], [0.495, 7.022, 24.511], [3.906, 3.367, 20.875], [2.251, 9.87, 22.502], [4.127, 5.939, 20.468], [5.748, 9.877, 22.499], [9.246, 0.624, 24.085], [5.748, 7.35, 22.7], [9.209, 10.237, 20.5], [5.747, 0.627, 24.083], [9.148, 9.026, 18.873], [2.153, 1.119, 18.847], [5.747, 2.1, 22.693], [9.138, 4.646, 20.285], [7.499, 8.464, 22.983], [7.498, 4.581, 24.456], [5.747, 5.876, 24.088], [0.499, 3.209, 22.985], [3.999, 4.58, 24.459], [0.468, 8.709, 17.112], [7.592, 7.483, 19.082], [1.776, 10.476, 17.142], [6.504, 2.679, 16.928], [3.895, 6.288, 17.049], [7.576, 0.852, 20.141], [9.498, 6.36, 19.088], [0.498, 4.579, 24.456], [9.248, 7.345, 22.69], [0.367, 0.73, 20.631], [7.501, 7.024, 24.51], [7.513, 8.763, 20.867], [7.498, 3.214, 22.982], [2.248, 7.342, 22.697], [3.109, 3.888, 18.501], [3.996, 8.462, 22.987], [0.474, 7.769, 18.917], [7.498, 9.831, 24.458], [0.496, 9.829, 24.453], [7.505, 3.491, 20.884], [2.248, 2.092, 22.695], [4.042, 8.74, 20.819], [2.051, 0.114, 15.167], [3.996, 7.022, 24.515], [5.872, 4.875, 20.437], [9.249, 2.095, 22.695], [7.799, 7.966, 16.882], [5.716, 3.385, 19.056], [2.421, 4.722, 20.255], [3.997, 3.213, 22.984], [5.688, 0.408, 16.68], [6.05, 6.04, 18.586], [2.138, 10.269, 20.447], [2.247, 5.873, 24.088], [5.747, 4.628, 22.501], [3.997, 1.772, 24.511], [3.999, 9.831, 24.46], [3.887, 2.08, 19.128], [7.497, 1.774, 24.508], [9.245, 9.873, 22.5], [4.386, 3.84, 14.908], [5.722, 10.07, 20.395], [9.249, 4.622, 22.499], [0.498, 1.77, 24.514], [1.877, 6.398, 19.237], [9.108, 9.624, 16.719], [5.911, 8.693, 18.938], [9.247, 5.875, 24.082], [8.768, 3.404, 18.665], [0.499, 8.459, 22.982], [2.25, 4.621, 22.504], [5.565, 1.327, 14.822], [8.127, 4.858, 11.307], [8.015, 2.859, 12.048], [7.344, 2.234, 18.564], [6.758, 3.69, 13.528], [9.688, 9.756, 14.834], [0.001, 0.763, 16.867], [6.1, 5.666, 15.195], [4.954, 4.563, 17.068], [7.535, 6.037, 20.59], [5.499, 0.841, 18.716], [4.03, 7.478, 18.841], [0.02, 1.105, 14.459], [5.045, 9.054, 16.378], [7.734, 0.564, 17.435], [10.183, 3.012, 12.501], [3.953, 0.74, 20.684], [0.525, 4.006, 20.691], [3.782, 1.288, 16.847], [4.875, 5.294, 12.782], [3.99, 6.81, 12.279], [3.317, 1.786, 14.493], [6.359, 7.894, 15.12], [4.467, 7.979, 13.498], [1.486, 2.654, 14.619]]}, "structure_after_r2SCAN": {"cell_angstrom": [10.5, 10.5, 30.0], "elements": "O O O O Si O O Si O Si O Si O O O O O Si Si O O Si Si Si O Si O O O Si O O O Si Si O O O Si O Si O O Si O Si O O Si O O O O O Si O O O O O O Si O Si Si O O O Si O O Si O O Hf O O O O O Hf O Hf Hf O O O Hf Hf O Hf Hf O O Hf Hf O O O O O O O O O Hf O O Hf Hf O O O O O O O Hf O O O Hf Hf Hf O Hf Hf O O O Hf O O O Hf O O O Hf O Hf O Hf O O O Ce Nb O O O O Ce O O Ce Ce O O O O O O O Nb Ce Ce O O", "tags": "1110101011001110101010100111111101010000011100000000000110011100111100011122121222121121222221111111221212212122121121211121112222122112211121221111111111111111111111111", "positions_angstrom": [[2.138, 6.282, 12.349], [7.528, 7.726, 12.951], [2.405, 8.949, 18.735], [5.884, 2.443, 5.757], [0.812, 3.224, 11.348], [0.564, 1.267, 5.672], [0.343, 4.655, 10.651], [8.22, 1.629, 8.557], [7.802, 7.883, 10.214], [3.6, 3.259, 10.629], [4.979, 0.571, 7.523], [3.121, 4.092, 7.94], [8.346, 1.57, 14.031], [0.699, 9.752, 9.957], [1.141, 8.597, 12.247], [8.508, 2.124, 5.518], [9.244, 9.446, 11.706], [9.2, 8.319, 6.135], [1.618, 8.638, 9.203], [8.0, 7.351, 5.529], [5.439, 0.505, 10.226], [5.835, 0.018, 8.776], [8.446, 8.049, 11.721], [1.862, 1.843, 9.035], [3.276, 1.653, 5.889], [4.426, 8.046, 9.172], [8.348, 2.008, 10.1], [3.458, 4.512, 9.552], [9.837, 6.825, 11.608], [5.594, 4.511, 14.08], [9.099, 5.958, 9.171], [1.362, 7.227, 10.004], [7.012, 6.582, 7.806], [1.026, 7.153, 11.582], [3.934, 6.487, 6.427], [3.173, 9.033, 9.447], [9.583, 1.3, 7.754], [5.411, 6.386, 5.733], [4.66, 1.943, 6.707], [0.157, 7.94, 5.485], [6.974, 6.236, 6.204], [0.688, 0.63, 12.402], [3.243, 1.871, 9.844], [9.436, 5.428, 10.625], [1.915, 0.639, 7.943], [9.534, 1.0, 6.151], [1.792, 3.168, 8.072], [2.84, 7.321, 5.568], [8.152, 7.243, 8.766], [7.395, 0.229, 8.369], [2.162, 9.77, 5.682], [4.149, 7.168, 7.869], [7.429, 4.682, 5.886], [3.195, 5.057, 6.652], [1.643, 8.293, 6.065], [3.923, 0.743, 12.551], [4.634, 7.216, 10.555], [9.048, 9.944, 5.884], [7.467, 2.858, 7.799], [7.147, 9.931, 14.959], [5.021, 2.824, 11.32], [6.96, 0.766, 14.044], [4.41, 3.12, 7.796], [1.981, 0.748, 6.298], [5.132, 1.173, 11.644], [0.717, 2.11, 10.142], [5.713, 8.911, 8.798], [2.401, 3.426, 11.736], [7.337, 3.072, 6.191], [9.196, 7.953, 7.738], [1.437, 8.235, 7.662], [0.33, 9.853, 11.572], [6.56, 0.849, 12.439], [0.628, 8.526, 20.761], [2.353, 0.513, 24.08], [0.601, 6.911, 24.504], [4.006, 3.244, 20.863], [2.357, 9.759, 22.496], [4.226, 5.811, 20.458], [5.854, 9.767, 22.492], [9.352, 0.514, 24.078], [5.854, 7.24, 22.693], [9.326, 10.101, 20.496], [5.853, 0.516, 24.077], [9.255, 8.891, 18.865], [2.27, 0.986, 18.841], [5.853, 1.99, 22.687], [9.246, 4.53, 20.27], [7.605, 8.353, 22.976], [7.604, 4.471, 24.449], [5.853, 5.766, 24.081], [0.605, 3.099, 22.978], [4.105, 4.47, 24.453], [0.577, 8.585, 17.098], [7.69, 7.362, 19.078], [1.863, 10.35, 17.144], [6.583, 2.542, 16.928], [3.975, 6.185, 17.056], [7.702, 0.734, 20.122], [9.602, 6.235, 19.086], [0.604, 4.469, 24.449], [9.354, 7.235, 22.683], [0.474, 0.601, 20.616], [7.607, 6.913, 24.503], [7.624, 8.647, 20.859], [7.604, 3.103, 22.975], [2.354, 7.232, 22.69], [3.218, 3.77, 18.491], [4.102, 8.351, 22.98], [0.58, 7.642, 18.91], [7.604, 9.721, 24.451], [0.602, 9.718, 24.447], [7.609, 3.377, 20.866], [2.354, 1.982, 22.688], [4.149, 8.624, 20.804], [2.099, 0.037, 15.177], [4.102, 6.912, 24.508], [5.975, 4.757, 20.431], [9.355, 1.985, 22.689], [7.89, 7.854, 16.856], [5.817, 3.262, 19.055], [2.521, 4.598, 20.245], [4.103, 3.102, 22.978], [5.799, 0.334, 16.666], [6.144, 5.92, 18.573], [2.25, 10.143, 20.441], [2.353, 5.762, 24.082], [5.853, 4.518, 22.494], [4.103, 1.662, 24.504], [4.105, 9.72, 24.453], [3.998, 1.95, 19.131], [7.603, 1.664, 24.502], [9.351, 9.762, 22.493], [4.426, 3.768, 14.926], [5.835, 9.946, 20.387], [9.355, 4.512, 22.492], [0.604, 1.66, 24.507], [1.976, 6.272, 19.24], [9.223, 9.507, 16.73], [6.024, 8.578, 18.929], [9.353, 5.765, 24.076], [8.862, 3.295, 18.638], [0.605, 8.348, 22.975], [2.356, 4.511, 22.497], [5.639, 1.284, 14.817], [8.176, 4.842, 11.364], [8.11, 2.827, 12.076], [7.447, 2.118, 18.579], [6.728, 3.585, 13.501], [9.736, 9.691, 14.847], [0.086, 0.642, 16.925], [6.152, 5.593, 15.161], [5.022, 4.45, 17.074], [7.633, 5.922, 20.587], [5.61, 0.715, 18.719], [4.124, 7.359, 18.851], [0.069, 1.074, 14.511], [5.142, 8.969, 16.368], [7.834, 0.454, 17.424], [10.252, 3.034, 12.532], [4.064, 0.622, 20.687], [0.623, 3.888, 20.686], [3.898, 1.179, 16.852], [4.868, 5.222, 12.772], [4.012, 6.764, 12.285], [3.382, 1.699, 14.516], [6.448, 7.821, 15.108], [4.532, 7.887, 13.53], [1.574, 2.593, 14.678]]}, "run_times": ["melt and quench of 2 cells with the learned potential PET-MAD, 64 runs (169 atoms): 2,095 to 5,695 s each on 4 vCPUs (AMD EPYC, Intel Xeon).", "r²SCAN relaxation, 127 runs (169 atoms): 546 to 6,864 s each on 16 vCPUs (AMD EPYC, Intel Xeon).", "HSE06 single point, 4 runs (169 atoms): 672 to 1,962 s each on 16 vCPUs (AMD EPYC, Intel Xeon).", "r²SCAN relaxation, with no result as it passed its time limit: 21,604 s on 16 vCPUs (Intel Xeon)."]}